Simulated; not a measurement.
{"formula": "Tl3MnSn2Te6", "space_group": "C2/m", "property": "electric field gradients and quadrupole couplings", "method": {"name": "r²SCAN+rVV10", "program": "dft", "known_error": "In our tests on 74 crystals, none a known magnet or with a U, 83 quadrupole couplings lay typically 10% from the measured ones, but small ones can be far off, and in four salts with nearly degenerate d orbitals Fe's Mössbauer splittings were mostly 1.6 to 3 times too large."}, "notes": ["The gradients are for atoms at rest. Vzz is the tensor's principal value of largest size. A coupling is the size of eQVzz/h, for the isotope's tabulated quadrupole moment Q (Stone, IAEA, INDC(NDS)-0833, 2021). A site's number counts its element's sites in the structure's order.", "Spin–orbit coupling is left out, which can move the gradients at and beside Tl, Sn and Te. In our tests it moved some heavy elements' by next to nothing, and Bi's in Bi₂Se₃ by over half.", "We haven't compared a gradient at Tl1 and Tl2 with measurement, so the known error doesn't cover it.", "The gradients are those of the magnetic state, whose order, uneven filling of the orbitals or slight distortion can give a site a gradient or an asymmetry that the structure's symmetry forbids. Where it makes a site's atoms differ, the largest is given. An NQR line leaves out the hyperfine field of that order, which would split it.", "The remaining notes are on the crystal's structure and ground state.", "r²SCAN+rVV10 can give a metal moments that are too large, or that the real one lacks, and can choose the wrong order."], "caution": "Some of these results are doubtful; see the notes after them.", "structure": {"cell": {"a": 7.495, "b": 12.936, "c": 8.036, "beta": 108.09}, "sites": [["Tl", "2a", 0, 0, 0], ["Tl", "4g", 0, 0.3233, 0], ["Mn", "2d", 0, 0.5, 0.5], ["Sn", "4h", 0, 0.1643, 0.5], ["Te", "4i", 0.2564, 0, 0.7199], ["Te", "8j", 0.2286, 0.3417, 0.7132]], "relaxed_in": "r²SCAN+rVV10", "starting_structure": "a calculated one from the Alexandria database"}, "values": {"sites": {"Tl1": {"Vzz_1e21_V_per_m2": -7.75, "asymmetry": 0.62}, "Tl2": {"Vzz_1e21_V_per_m2": -6.72, "asymmetry": 0.3}, "Mn": {"Vzz_1e21_V_per_m2": 0.39, "asymmetry": 0.24, "Vzz_axis": "towards a neighbouring Te", "isotope": "55Mn", "quadrupole_coupling_size_MHz": 3.11, "highest_NQR_line_MHz": 0.924}, "Sn": {"Vzz_1e21_V_per_m2": 0.86, "asymmetry": 0.13}, "Te1": {"Vzz_1e21_V_per_m2": -12.0, "asymmetry": 0.49}, "Te2": {"Vzz_1e21_V_per_m2": -10.5, "asymmetry": 0.28}}}, "ground_state": {"method": "r²SCAN+rVV10", "program": "dft", "energy_above_hull_meV_per_atom": 28, "magnetic_order": "ferromagnetic"}, "notes_on_the_results": {"notes": ["At Mn, a coarser mesh of k-points changes the gradient by 9%.", "By Löwdin's projections, Mn's d orbitals hold 5.41 electrons, and dxy + dx²−y² − (dxz + dyz)/2 − dz² is +0.01, with z along the axis of Vzz. These counts move charge from anions to cations, so they compare only between sites with like neighbours, and to about 0.03 electron. A positive imbalance makes Vzz more positive, but uneven p orbitals, which aren't counted, often outweigh it.", "At Tl1, Tl2, Sn, Te1 and Te2, a coarser mesh of k-points may change the gradient by up to a quarter, or by 0.04 × 10²¹ V/m² where it is small."]}, "run_times": {"this_property": ["r²SCAN+rVV10 single point with electric field gradients, 2 runs (12 atoms, spin-polarised): 78 s (567 k-points) and 2.5 min (294 k-points) on 16 vCPUs.", "r²SCAN+rVV10 single point (12 atoms, 294 k-points, spin-polarised): 1.8 min on 16 vCPUs (Intel Xeon).", "Together these used 88 vCPU-minutes."]}}